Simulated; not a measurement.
{"formula": "BiGa2S4", "space_group": "P4/nnc", "property": "point defect", "of": {"defect": "Cl on S's site"}, "method": {"name": "DD-RSH-CAM supercell at one k-point, with the atoms held where r²SCAN left them after a search in PBEsol, and corrected for its size", "program": "VASP 6.6.1, with our DFT code for the band gap and the permittivities, and pydefect 0.10.1 for the correction", "known_error": "Seventeen donors' levels were 0.19 eV from measured ones on average, but the six deeper than 0.1 eV were 0.4 off and the worst 1.7."}, "notes": ["Charges from +1 to −3 were calculated, in a supercell of 56 atoms whose images lie 10.7 Å apart. There, at one mean-value k-point, away from Γ, VASP relaxed 15 defect structures with PBEsol, and then, with r²SCAN, the best at each charge that the defect held. A relaxation stops, often at its first step in the second functional, once it is predicted to gain under 4 meV more in the first or 8 meV in the second, and that gain is counted. One that runs out of steps may have up to 50 meV left. The size correction (after Kumagai and Oba) uses a static permittivity of 9.1 to 17.3 by axis.", "VASP then ran DD-RSH-CAM on six of the defect's structures and on the perfect cell, with the atoms held. Those are the states that were stable in r²SCAN or might become so, and the hybrid hasn't tested any other charge. The valence-band top is the perfect cell's highest level, moved by r²SCAN's step from its k-point to the true top, and the gap of 3.7 eV is DD-RSH-CAM's by our DFT code. These values leave out spin–orbit coupling, which narrows the ground state's gap by 0.84 eV. DD-RSH-CAM's share of exact exchange falls from 100% at short range to 16% at long range, which is the inverse of the crystal's electronic permittivity, and is half way between at 0.4 Å.", "Only the nearest neighbours are listed, so longer bonds may be left out.", "The remaining notes are on the crystal's structure and ground state.", "Without spin–orbit coupling, the gap in r²SCAN of a compound of Pb, Bi or Po can be far wider than the real one, as it is in PbTe and Bi₂Te₃.", "With spin–orbit coupling a gap in r²SCAN is usually too narrow, so it needn't be nearer the real one than the gap without."], "caution": "Some of these results are doubtful; see the notes after them.", "values": {"host_band_gap_eV": 3.66, "stable_charges": null, "transition_levels": [{"charges": "+1/-1", "above_valence_band_eV": 2.57, "below_conduction_band_eV": 1.1}, {"charges": "-1/-3", "above_valence_band_eV": null, "below_conduction_band_eV": null}]}, "structure": {"origin_choice": 2, "cell": {"a": 7.594, "c": 12.113}, "sites": [["Bi", "4e", 0.25, 0.25, 0.1201], ["Ga", "4c", 0.25, 0.75, 0.75], ["Ga", "4d", 0.25, 0.75, 0], ["S", "16k", 0.0891, 0.5903, 0.6252]], "relaxed_in": "r²SCAN", "starting_structure": "a calculated one from the Materials Project"}, "ground_state": {"method": "r²SCAN", "program": "our DFT code", "energy_above_hull_meV_per_atom": 0, "magnetic_order": "none"}, "notes_on_the_results": {"notes": ["The study in r²SCAN has these doubts. At a charge of −3, but for the move of the conduction-band bottom to HSE06's, electrons are bound hardly more deeply than in the perfect crystal, if at all, and may lie on the host. So that charge isn't counted. Whether a charge more negative than −1 is stable isn't known, since that turns on an energy that this method can't give. The hybrid ran only on its structures, so a level beside a charge of −3 isn't settled here either.", "As the Fermi level rises through the gap, the defect's charge seems to go from +1 to −1, then −3. (+1/−1) lies 2.57 eV above the valence-band top and 1.10 eV below the conduction-band bottom. It takes more than one electron at once (negative U), and there the charge 0 lies 0.27 eV higher. (−1/−3) isn't settled, and came out 3.08 eV above the valence-band top and 0.59 eV below the conduction-band bottom. It takes more than one electron at once (negative U), and there the charge −2 lies 0.19 eV higher.", "Counting from the valence-band top, the study from r²SCAN's energies, in HSE06's gap of 3.3 eV, has (+1/−1) at 2.25 eV; (−1/−3) at 2.76 eV. That puts (+1/−1) 1.05 eV and (−1/−3) 0.54 eV below HSE06's conduction-band bottom. Not all of that study's levels are settled.", "At a charge of +1, it has 2 Ga at 2.39 Å, where S had 2 Ga at 2.29 Å. At a charge of −1, it has 1 Ga at 2.25 Å, where S had 2 Ga at 2.29 Å (of which 1 Ga is now 2.89 Å away), and lies 1.3 Å off the site, and one Ga atom has moved 0.7 Å towards the defect's site. At a charge of −3, it has 2 Bi at 2.75 to 3.24 Å, 1 S at 3.12 Å and 2 Ga at 3.19 to 3.34 Å, where S had 2 Ga at 2.29 Å and 1 Bi at 2.85 Å, and lies 1.5 Å off the site, and one Bi atom has moved 1.4 Å towards the defect's site."]}, "run_times": {"this_property": ["Our DFT code, r²SCAN DFPT permittivity and Born charges with their ground state (28 atoms, 18 k-points, further k-points of its own for the field's response): 43 s on 16 vCPUs (AMD EPYC).", "Our DFT code, RPA@r²SCAN dielectric matrix at one q-point with its ground state (28 atoms, 1 k-point, 2,914 empty bands, 100 eV screening cutoff): 1.9 min on 16 vCPUs (AMD EPYC).", "Our DFT code, DD-RSH-CAM single point (28 atoms, 18 k-points): 2.0 min on 32 vCPUs (AMD EPYC).", "Our DFT code, DD-RSH-CAM's screened stand-in single point with band energies (28 atoms, 18 k-points, bands at 4 k-points): 3.9 min on 32 vCPUs (AMD EPYC).", "Our DFT code, r²SCAN single point (28 atoms, 18 k-points): 13 s on 4 vCPUs (Intel Xeon 6975P-C).", "Our DFT code, HSE06 single point with band energies (28 atoms, 18 k-points, bands at 4 k-points): 2.9 min on 32 vCPUs (AMD EPYC).", "Our DFT code, r²SCAN single point with band energies (28 atoms, 32 k-points, bands at 4 k-points): 20 s on 4 vCPUs (Intel Xeon 6975P-C).", "Our DFT code, r²SCAN DFPT Γ-point phonons, permittivity and Born charges with their ground state (28 atoms, 18 k-points, further k-points of its own for the field's response): 98 s on 16 vCPUs (AMD EPYC).", "pydefect, finite-size charge corrections, 39 runs: 2 to 5 s each on 4 vCPUs, summing to 1.9 min.", "Its runs, timed or not, include those on the perfect crystal, and the semilocal search for the defect's structures."]}}